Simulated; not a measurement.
{"formula": "TlH2I3", "space_group": "C2/c", "property": "orbital make-up of the electronic states", "method": {"name": "r²SCAN+rVV10, with Löwdin's projections of the states", "program": "our DFT code", "known_error": "In our tests on 61 crystals, our DFT code and VASP agreed within 0.05 eV on a centre and 1 point on a share nine times in ten, but another choice of orbitals often changes a share by 10 to 60% of itself, and typically moves a centre by 0.1 eV, or by 0.3 for an early metal's d and 0.7 for a metal's p."}, "notes": ["Our DFT code projects the states on free atoms' orbitals, made orthogonal by Löwdin's method, and our own script averages over energy, so counts and shares are approximate.", "A shell's centre is the mean energy of the middle 80% of its filled states, over all its element's atoms, and its marks are the means around their 10% and 90% points. Its count includes its share of the bonds, so a formally empty shell has one too.", "Energies are from the valence-band top, and states are counted down to −12 eV, or −17 for Tl 6s, Tl 6p and I 5p. A shell may have gaps between its marks, so its centre is a mean and needn't be a level. Weight in a distant band can pull a mark far out, and the centre too.", "The shares of the highest filled and the lowest empty state are means over any states that are degenerate with them. Those within 0.3 eV can differ, since a flatter band nearby can outweigh that state.", "The rest of the states lies in shells that aren't named, such as most elements' outer s, or in no orbital, as between the atoms.", "These states are calculated without spin–orbit coupling, which would split I 5p and Tl 6p.", "The remaining notes are on the crystal's structure and ground state.", "Without spin–orbit coupling, the gap in r²SCAN+rVV10 of a halide of Tl or Pb is typically about 10% too narrow.", "With spin–orbit coupling a gap in r²SCAN+rVV10 is usually too narrow, so it needn't be nearer the real one than the gap without."], "caution": "The crystal's structure or ground state is in some doubt; see the notes after the results.", "structure": {"cell": {"a": 11.72, "b": 9.292, "c": 8.084, "beta": 122.33}, "sites": [["Tl", "4e", 0, 0.1487, 0.25], ["H", "8f", 0.1245, 0.4044, 0.7874], ["I", "4e", 0, 0.7799, 0.25], ["I", "8f", 0.211, 0.447, 0.2793]], "relaxed_in": "r²SCAN+rVV10", "starting_structure": "a calculated one from the Alexandria database"}, "values": {"filled_shells": {"Tl 6s": {"electrons_per_atom": 2.0, "centre_eV": -4.11, "lower_mark_eV": -5.3, "upper_mark_eV": -0.9}, "Tl 6p": {"electrons_per_atom": 0.9, "centre_eV": null, "lower_mark_eV": null, "upper_mark_eV": -0.9}, "H 1s": {"electrons_per_atom": 0.7, "centre_eV": -4.72, "lower_mark_eV": -5.3, "upper_mark_eV": -3.7}, "I 5p": {"electrons_per_atom": 5.2, "centre_eV": -1.48, "lower_mark_eV": -4.7, "upper_mark_eV": -0.3}}, "shares_within_0.3_eV_of_the_valence_band_top_percent": {"I 5p": 95, "Tl 6s": 3, "Tl 6p": 1, "the rest": 1}, "shares_within_0.3_eV_of_the_conduction_band_bottom_percent": {"Tl 6p": 70, "I 5p": 10, "H 1s": 8, "the rest": 12}, "shares_of_the_highest_filled_state_percent": {"I 5p": 96, "Tl 6s": 3, "the rest": 1}, "shares_of_the_lowest_empty_state_percent": {"Tl 6p": 74, "H 1s": 6, "I 5p": 5, "the rest": 15}}, "ground_state": {"method": "r²SCAN+rVV10", "program": "our DFT code", "energy_above_hull_meV_per_atom": 61, "magnetic_order": "none"}, "notes_on_the_results": {"notes": ["Part of Tl 6p lies far down, among the s bands, which pull its lower mark down to −12.1 eV, and can pull its centre too, which comes out at −3.26 eV, so neither is given as a value.", "The remaining notes are on the crystal's structure and ground state.", "The crystal's relaxation moved far from the starting structure."]}, "run_times": {"this_property": ["Our DFT code, r²SCAN+rVV10 single point with density of states (12 atoms, 4×4×4 k-mesh, 8×8×8 k-mesh for the density of states): 44 s on 16 vCPUs (Intel Xeon)."]}}